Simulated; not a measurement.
{"formula": "Sc3PtO", "space_group": "Cmcm", "property": "Bader charges", "method": {"name": "r²SCAN, with Bader's analysis of the density", "program": "our DFT code", "known_error": "In our tests on over 100 crystals, our DFT code's and VASP's mean charges of an element differed by 0.01 e in the median, and by about 0.3 e at most, in perchlorates, where our DFT code's match a calculation with all the electrons."}, "notes": ["Sites are numbered by element in the order of the structure's list, and are given only where an element's atoms differ by 0.05 e or more.", "A Bader charge is not an oxidation state: in a salt it's usually smaller, and in an alloy it also counts how the atoms share the space.", "Our own script averages the atoms' charges, and gives any maximum of the density on a bond between two like atoms of a non-metal or metalloid to those atoms.", "Electrons between the atoms, as in an electride, count as an atom's unless the density has a maximum there.", "The values leave out spin–orbit coupling."], "caution": "The crystal's structure or ground state is in some doubt; see the notes after the results.", "values": {"mean_charges_e": {"Sc": 1.48, "Pt": -2.74, "O": -1.55}, "charges_of_unlike_sites_e": {"Sc1": 1.39, "Sc2": 1.53}, "mean_basin_volumes_Å3": {"Sc": 11.7, "Pt": 33.1, "O": 13.1}, "electrons_outside_the_atoms_per_formula_unit": 0.15}, "structure": {"cell": {"a": 3.355, "b": 11.334, "c": 8.665}, "sites": [["Sc", "4c", 0, 0.0562, 0.25], ["Sc", "8f", 0, 0.3697, 0.0617], ["Pt", "4c", 0, 0.7456, 0.25], ["O", "4a", 0, 0, 0]], "relaxed_in": "r²SCAN", "starting_structure": "a calculated one from the Open Quantum Materials Database"}, "ground_state": {"method": "r²SCAN", "program": "our DFT code", "energy_above_hull_meV_per_atom": 55, "magnetic_order": "none"}, "notes_on_the_results": {"notes": ["The density has maxima away from the nuclei, whose 0.15 electrons per formula unit belong to no atom.", "The remaining notes are on the crystal's structure and ground state.", "The crystal lies 55 meV per atom above another structure of this formula, one built by analogy in space group I4/mcm."]}, "run_times": {"this_property": ["Our DFT code, r²SCAN single point with Bader charges (10 atoms, 600 k-points): 38 s on 4 vCPUs (AMD EPYC)."]}}